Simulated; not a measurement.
{"material": "GaN with Sc on 33.3% of the cation sites, with the dopants filling adjacent basal planes in turn, stress-free", "series": ["GaN with 16 Sc on cation sites, in a cell of 48 formula units, stress-free: the dopants' arrangement changes", "GaN with n Sc on cation sites, in a cell of 48 formula units, with the dopants filling adjacent basal planes in turn, stress-free: the number n changes"], "method": "Plane-wave PAW DFT in our DFT code, with static nuclei, in a neutral periodic cell of 48 formula units, Ga32Sc16N48. Structures were searched with the learned potential PET-MAD, which also proposed the steps, and relaxed on r²SCAN+rVV10's forces at the k-point (¼, ¼, ¼). Values in r²SCAN, PBEsol and LDA are each relaxed again in that functional, on its own lattice, and HSE06's are single points on the r²SCAN+rVV10 structures. Energies, gaps and charges are taken on four k-points that include Γ, after a search for lower electronic states, which also tries spin in the main method, and in the others if the gap is narrow. A gap is between the last filled and the first empty level there, a defect's included. The smooth cutoff is centred at 570 eV, or 510 eV in HSE06. The cell's size and c/a are free, and it keeps its hexagonal shape. Coordinations are Hoppe's effective ones, with their weighted bond lengths. The dopants' and vacancies' sites aren't searched again in the reversed state, so it can differ in energy. Uniform reversal is a climbing elastic band on which the columns of atoms along c are held in step. The atoms are otherwise free. A barrier is its top over the starting state. That top wasn't tested for a second unstable direction, so a lower way may lie beside it. The polarisation is half the charge that a reversal moves along c, by Berry phases. Those phases, and the images' and the reversed state's energies, are at (¼, ¼, ¼). The steepest slope is the field along c at which the band's own path would run downhill throughout. Nothing is relaxed in a field, so it only estimates the intrinsic coercive field. Real films switch by nuclei and moving walls, at lower fields. The free path holds no atoms, and its barrier depends on the cell's size. It was searched with PET-MAD, on which its way between the saddles rests. The other methods have only the saddle that is highest in the main one.", "known_errors": ["The checks against measurements give mean differences, for r²SCAN+rVV10 unless another method is named. Our marks were set beforehand. A value's is in brackets, and changes between compositions or stresses have to be within 50% of their size, with 80% going the right way.", "The polarisation, against the remanent one of AlScN, AlBN, AlYN, AlGdN, GaScN and ZnMgO films: 7% off on 15 values (mark 10%); the changes are 37% off; 6 of 6 go the right way. This met our marks.", "The steepest slope of a uniform reversal's energy against its polarisation, in stress-free cells, against alloy films' coercive fields: 4.0 times as large on 9 values (mark 50%). This missed our marks. In clamped AlScN it's 6 times. Films switch by nuclei and moving walls.", "That slope's relative changes, against those of coercive fields: the changes are 39% off; 12 of 14 go the right way. This met our marks.", "Barriers have no measured values. Other dopants weren't checked, nor the effects of vacancies.", "VASP's r²SCAN+rVV10 differs by 1% on 6 barriers (of 228 meV per formula unit on average).", "In undoped crystals, on 24 barriers (of 409 meV per formula unit on average), the differences from the RPA are 3% for r²SCAN+rVV10, 4% for r²SCAN, 8% for PBEsol, 4% for LDA and 2% for HSE06.", "The free path is searched twice, the second time harder, and the lower sound one is kept. ", "Our DFT code warns that the Berry phases' mesh is coarse, but 2×2×4 k-points changed 7 polarisations by 0.2% at most.", "Another quasi-random arrangement of the dopants changed 12 uniform barriers by 4% on average, and 19 meV per formula unit at most."], "starting_state": {"r²SCAN+rVV10": {"a_A": 3.279, "c_A": 5.28, "c_over_a": 1.61, "mean_u": 0.3803, "least_and_most_buckling_of_a_column_A": [0.59, 0.69], "volume_per_cation_site_A3": 24.58, "by_element": {"Sc": {"coordination": 4.0, "bond_A": 2.052, "bader_charge_e": 1.86}, "Ga": {"coordination": 4.0, "bond_A": 1.971, "bader_charge_e": 1.65}, "N": {"coordination": 3.9, "bond_A": 1.995, "bader_charge_e": -1.72}}}, "gap_eV": {"r²SCAN+rVV10": 2.81, "HSE06": 3.61}}, "uniform_reversal": {"by the layered hexagonal structure": {"motion": "Each buckled layer flattens, and buckles the other way.", "barrier_meV_per_formula_unit": {"r²SCAN+rVV10": 226.1, "r²SCAN": 239.4, "PBEsol": 209.7, "LDA": 210.8, "HSE06": 236.4}, "polarisation_uC_per_cm2": {"r²SCAN+rVV10": 120.7, "r²SCAN": 120.3, "PBEsol": 120.5, "LDA": 122.9}, "steepest_slope_as_a_field_there_and_back_MV_per_cm": {"r²SCAN+rVV10": [27.6, 25.8], "r²SCAN": [29.4, 26.9], "PBEsol": [25.8, 23.5], "LDA": [26.4, 23.6]}, "reversed_state's_energy_meV_per_formula_unit": {"r²SCAN+rVV10": -3.2, "r²SCAN": -3.1, "PBEsol": -2.1, "LDA": -2.3}, "r²SCAN+rVV10": {"anions'_mean_travel_against_the_cations_A": 1.257, "effective_charge_of_an_anion_over_that_travel_e": -2.95, "images": {"charge_switched_uC_per_cm2": [0.0, 5.9, 14.3, 26.8, 45.6, 73.5, 112.9, 162.6, 193.6, 213.4, 226.3, 235.3, 241.5], "energy_meV_per_formula_unit": [0.0, 14.3, 49.7, 100.2, 159.0, 208.4, 225.7, 207.0, 154.6, 93.8, 43.7, 9.8, -3.2], "largest_force_left_eV_per_A": 0.03}}, "top": {"r²SCAN+rVV10": {"a_A": 3.483, "c_A": 4.453, "c_over_a": 1.278, "mean_u": 0.4931, "least_and_most_buckling_of_a_column_A": [0.03, 0.03], "volume_per_cation_site_A3": 23.4, "by_element": {"Sc": {"coordination": 4.5, "bond_A": 2.083, "bader_charge_e": 1.89}, "Ga": {"coordination": 4.6, "bond_A": 2.047, "bader_charge_e": 1.68}, "N": {"coordination": 4.5, "bond_A": 2.058, "bader_charge_e": -1.75}}}, "gap_eV": {"r²SCAN+rVV10": 2.03, "HSE06": 2.79}}}}, "lowest_free_path_found": {"search": "PET-MAD relaxed 10 paths, towards 1 reversed state. The one that was kept, by its r²SCAN+rVV10 top, began as the route by the layered hexagonal structure, taken by single columns. It has 23 high summits in PET-MAD, of which r²SCAN+rVV10 refined 1.", "barrier_meV_per_formula_unit": {"r²SCAN+rVV10": 78.3, "r²SCAN": 73.7, "PBEsol": 72.2, "LDA": 76.8, "HSE06": 70.5}, "r²SCAN+rVV10": {"barrier_eV_per_cell": 3.76, "barrier_over_the_lowest_uniform_one": 0.35, "columns_at_the_top": {"under a fifth of the way": 16, "on their way": 1, "over four fifths of the way": 7}}, "top": {"r²SCAN+rVV10": {"a_A": 3.296, "c_A": 5.324, "c_over_a": 1.615, "mean_u": 0.4552, "least_and_most_buckling_of_a_column_A": [-0.7, 0.72], "volume_per_cation_site_A3": 25.05, "by_element": {"Sc": {"coordination": 3.9, "bond_A": 2.05, "bader_charge_e": 1.87}, "Ga": {"coordination": 3.9, "bond_A": 1.967, "bader_charge_e": 1.65}, "N": {"coordination": 3.9, "bond_A": 1.99, "bader_charge_e": -1.72}}}, "gap_eV": {"r²SCAN+rVV10": 2.51, "HSE06": 3.31}}}, "changes": {"from": "GaN with Sc on 33.3% of the cation sites, stress-free", "the barrier to uniform reversal by the layered hexagonal structure, in meV per formula unit": {"r²SCAN+rVV10": 26.4, "r²SCAN": 28.0, "PBEsol": 28.2, "LDA": 30.0, "HSE06": 27.4, "methods_agree_on_the_sign": "yes"}, "the barrier on the lowest free path found, in meV per formula unit": {"r²SCAN+rVV10": -9.8, "r²SCAN": -9.8, "PBEsol": -9.9, "LDA": -10.3, "HSE06": -10.4, "methods_agree_on_the_sign": "yes"}, "the polarisation that reverses by the layered hexagonal structure, in μC/cm²": {"r²SCAN+rVV10": 4.2, "r²SCAN": 3.7, "PBEsol": 3.7, "LDA": 4.2, "methods_agree_on_the_sign": "yes"}}, "r²SCAN+rVV10_structure_at_the_top_by_the_layered_hexagonal_structure": {"cell_A": [[10.45, 0.0, 0.0], [0.0, 12.067, 0.0], [0.0, 0.0, 8.906]], "fractional_positions": {"Sc": "0.0000 0.9994 0.9677; 0.1660 0.2480 0.9678; 0.1671 0.4151 0.2313; 0.0000 0.5033 0.9675; 0.1663 0.7518 0.9665; 0.3332 0.0002 0.9697; 0.5000 0.2478 0.9706; 0.3350 0.4985 0.9661; 0.5000 0.7525 0.9651; 0.3334 0.6682 0.2305; 0.6669 0.0002 0.9697; 0.8340 0.2480 0.9677; 0.8329 0.4151 0.2313; 0.6651 0.4984 0.9661; 0.8337 0.7518 0.9665; 0.6666 0.6682 0.2306", "Ga": "0.0000 0.1610 0.2251; 0.0000 0.9994 0.4737; 0.1663 0.2470 0.4738; 0.9999 0.1656 0.7176; 0.1658 0.4161 0.7209; 0.0000 0.6745 0.2247; 0.1649 0.9185 0.2247; 0.0001 0.5036 0.4740; 0.1657 0.7526 0.4743; 0.9999 0.6686 0.7179; 0.1673 0.9180 0.7179; 0.3321 0.1636 0.2251; 0.5000 0.4109 0.2250; 0.3329 0.0003 0.4726; 0.5000 0.2476 0.4723; 0.3336 0.1662 0.7180; 0.4999 0.4137 0.7180; 0.5001 0.9206 0.2252; 0.3355 0.4984 0.4748; 0.5000 0.7531 0.4752; 0.3331 0.6667 0.7209; 0.4999 0.9190 0.7176; 0.6679 0.1636 0.2251; 0.6672 0.0003 0.4726; 0.8337 0.2470 0.4738; 0.6662 0.1661 0.7180; 0.8341 0.4161 0.7208; 0.8352 0.9186 0.2247; 0.6645 0.4984 0.4749; 0.8344 0.7526 0.4742; 0.6668 0.6667 0.7209; 0.8326 0.9180 0.7178", "N": "0.0001 0.9994 0.2244; 0.1645 0.2396 0.2239; 0.0000 0.1653 0.4745; 0.1662 0.4161 0.4738; 0.0000 0.9986 0.7108; 0.1675 0.2499 0.7112; 0.0000 0.1651 0.9610; 0.1658 0.4162 0.9708; 0.0000 0.5135 0.2231; 0.1599 0.7566 0.2231; 0.0001 0.6693 0.4769; 0.1668 0.9178 0.4696; 0.9999 0.5000 0.7116; 0.1688 0.7517 0.7112; 0.0000 0.6696 0.9587; 0.1669 0.9178 0.9656; 0.3335 0.9994 0.2253; 0.5001 0.2464 0.2260; 0.3331 0.1661 0.4690; 0.5000 0.4145 0.4768; 0.3325 0.0009 0.7108; 0.4999 0.2469 0.7108; 0.3329 0.1662 0.9668; 0.5000 0.4137 0.9593; 0.3426 0.4938 0.2224; 0.5000 0.7614 0.2215; 0.3335 0.6668 0.4735; 0.5000 0.9182 0.4739; 0.3322 0.5000 0.7116; 0.4999 0.7501 0.7117; 0.3335 0.6665 0.9703; 0.5000 0.9186 0.9617; 0.6667 0.9994 0.2253; 0.8356 0.2396 0.2239; 0.6669 0.1661 0.4690; 0.8339 0.4161 0.4739; 0.6674 0.0009 0.7108; 0.8324 0.2499 0.7112; 0.6670 0.1662 0.9668; 0.8342 0.4162 0.9708; 0.6573 0.4938 0.2223; 0.8402 0.7566 0.2233; 0.6665 0.6667 0.4735; 0.8333 0.9178 0.4696; 0.6677 0.5000 0.7118; 0.8311 0.7517 0.7110; 0.6665 0.6665 0.9704; 0.8331 0.9178 0.9656"}}, "run_times": ["one route's r²SCAN+rVV10 relaxations and elastic bands in our DFT code, with starts and steps from PET-MAD (96 atoms): 687 s on 8 vCPUs (AMD EPYC).", "a search for paths with PET-MAD, and its r²SCAN+rVV10 saddles in our DFT code, 2 runs (96 atoms): 2,195 to 5,616 s each on 16 vCPUs (Intel Xeon).", "r²SCAN+rVV10 single points in our DFT code, with a search for lower electronic states and Bader charges (96 atoms): 898 s on 8 vCPUs (AMD EPYC).", "the phases, bands and saddle relaxed again in r²SCAN, in our DFT code, with steps from PET-MAD (96 atoms): 456 s on 8 vCPUs (Intel Xeon).", "r²SCAN single points in our DFT code, with a search for lower electronic states (96 atoms): 1,093 s on 8 vCPUs (Intel Xeon).", "the phases, bands and saddle relaxed again in PBEsol, in our DFT code, with steps from PET-MAD (96 atoms): 348 s on 8 vCPUs (Intel Xeon).", "PBEsol single points in our DFT code, with a search for lower electronic states (96 atoms): 111 s on 8 vCPUs (AMD EPYC).", "the phases, bands and saddle relaxed again in LDA, in our DFT code, with steps from PET-MAD (96 atoms): 361 s on 8 vCPUs (Intel Xeon).", "LDA single points in our DFT code, with a search for lower electronic states (96 atoms): 293 s on 8 vCPUs (Intel Xeon).", "HSE06 single points in our DFT code, with a search for lower electronic states (96 atoms): 1,231 s on 16 vCPUs (AMD EPYC).", "r²SCAN+rVV10 single points in our DFT code, with a search for lower electronic states and Berry phases (96 atoms): 902 s on 8 vCPUs (Intel Xeon).", "r²SCAN single points in our DFT code, with a search for lower electronic states and Berry phases (96 atoms): 1,531 s on 8 vCPUs (Intel Xeon).", "PBEsol single points in our DFT code, with a search for lower electronic states and Berry phases (96 atoms): 416 s on 8 vCPUs (Intel Xeon).", "LDA single points in our DFT code, with a search for lower electronic states and Berry phases (96 atoms): 255 s on 8 vCPUs (Intel Xeon)."]}